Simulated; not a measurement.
{"material": "amorphous Ge₁O₁.₇₁N₀.₁₉ on GaN", "family": "amorphous insulators on GaN and silicon carbide", "design": {"channel": "GaN", "host": "Ge", "guest": null, "share": 0.5, "nitrogen": 0.1}, "what": "one periodic stack of amorphous Ge₁O₁.₇₁N₀.₁₉ and GaN(0001), with two interfaces", "formula": "Ga120Ge42H18N128O81", "method": "Quenched from the melt with the learned potential PET-MAD, and partly relaxed in r²SCAN with the channel's inner planes held. The barriers use this stack's line-up, HSE06 edges for the channel, and dielectric-dependent PBE0 edges for the vibrating glass. The channel is two mirrored halves, whose backs are capped with hydrogen and face each other across a gap.", "check_against_measurements": {"summary": "Barriers for holes were compared with 18 photoemission values from three groups, mostly of simple oxides on GaN. A change of insulator within one group's values was 0.63 eV off, against 1.03 eV for predicting no change, but among the metal oxides alone it was hardly better than predicting no change. Barriers for electrons failed the same check (1.6 eV off, no better than no change), and oxynitrides, the interface's own dipole and the other properties are unchecked.", "properties": {"barrier for holes": {"bar": "missed, with an error in a change of 0.63 eV, where 0.5 was allowed and predicting no change gives 1.03", "least_change_taken_as_resolved": "0.65 eV"}}, "failed": {"barrier for electrons": "an error in a change of 1.63 eV, against a bar of 0.50 and 1.60 for predicting no change"}}, "known_limit": "Against 12 measured cases on GaN and SiC, ten of this method's conduction edges were within about 0.8 eV, as often high as low. MgO's was about 3 eV too low, and that of an oxide of Al and Ti 1.5 eV too high. So a change in the barrier for electrons between insulators was no better than predicting none.", "caveats": ["By our own rule, a cell is partly crystallised if its cations' strongest Bragg peak is over half a perfect crystal's. Glassy ones have 0.15 to 0.4 of it, and some lie between.", "The hybrid's gaps of these glasses can miss those of real films by about 2 eV either way. Silica's is 9.9 eV against a measured 8.9 (Afanas'ev and Stesmans, 2000), and MgO's barriers on GaN are 2.3 eV for holes and 0.1 for electrons, against a measured 1.2 and 2.8 (Supardan and colleagues, 2019)."], "quench_ps": 14.4, "partly_crystallised": false, "strongest_bragg_peak_of_the_cations": 0.213, "barriers_ev": {"electrons": 1.415, "holes": 1.273}, "r2scan_gap_at_one_k_point_ev": 1.672, "largest_force_left_ev_angstrom": 0.042, "structure_from_learned_potential": {"lattice_angstrom": [[9.567, 5.524, 0.0], [-9.567, 5.524, 0.0], [0.0, 0.0, 48.28]], "sites_fractional": [["Ga", 0.0172, 0.5081, 0.5835], ["Ga", 0.1587, 0.8276, 0.5853], ["Ga", 0.9999, 0.991, 0.5855], ["Ga", 0.1604, 0.338, 0.5795], ["Ga", 0.3346, 0.6637, 0.5812], ["Ga", 0.3225, 0.157, 0.583], ["Ga", 0.4975, 0.495, 0.5806], ["Ga", 0.667, 0.8295, 0.5812], ["Ga", 0.5008, 0.9992, 0.5739], ["Ga", 0.6666, 0.3301, 0.5819], ["Ga", 0.8331, 0.6608, 0.5811], ["Ga", 0.8295, 0.1616, 0.5816], ["N", 0.1754, 0.6702, 0.5672], ["N", 0.333, 0.9963, 0.5679], ["N", 0.1599, 0.1666, 0.5702], ["N", 0.3345, 0.4985, 0.5672], ["N", 0.5032, 0.8324, 0.5679], ["N", 0.497, 0.3278, 0.5687], ["N", 0.6641, 0.662, 0.5677], ["N", 0.8329, 0.9961, 0.5689], ["N", 0.6665, 0.1659, 0.5668], ["N", 0.8389, 0.4959, 0.5696], ["N", 0.9971, 0.8285, 0.5681], ["N", 0.9897, 0.3291, 0.5668], ["Ga", 0.1672, 0.6672, 0.5276], ["Ga", 0.3309, 0.999, 0.5272], ["Ga", 0.1649, 0.1661, 0.5285], ["Ga", 0.3339, 0.5001, 0.5271], ["Ga", 0.5006, 0.8316, 0.5267], ["Ga", 0.4996, 0.3324, 0.5281], ["Ga", 0.6669, 0.6661, 0.5275], ["Ga", 0.8342, 0.9996, 0.5284], ["Ga", 0.6686, 0.1684, 0.5265], ["Ga", 0.8351, 0.4996, 0.5284], ["Ga", 0.0001, 0.8333, 0.5282], ["Ga", 0.998, 0.3332, 0.5272], ["N", 0.0, 0.5, 0.5141], ["N", 0.1667, 0.8333, 0.5141], ["N", 0.0, 0.0, 0.5141], ["N", 0.1667, 0.3333, 0.5141], ["N", 0.3333, 0.6667, 0.5141], ["N", 0.3333, 0.1667, 0.5141], ["N", 0.5, 0.5, 0.5141], ["N", 0.6667, 0.8333, 0.5141], ["N", 0.5, 0.0, 0.5141], ["N", 0.6667, 0.3333, 0.5141], ["N", 0.8333, 0.6667, 0.5141], ["N", 0.8333, 0.1667, 0.5141], ["Ga", 0.0, 0.5, 0.4736], ["Ga", 0.1667, 0.8333, 0.4736], ["Ga", 0.0, 0.0, 0.4736], ["Ga", 0.1667, 0.3333, 0.4736], ["Ga", 0.3333, 0.6667, 0.4736], ["Ga", 0.3333, 0.1667, 0.4736], ["Ga", 0.5, 0.5, 0.4736], ["Ga", 0.6667, 0.8333, 0.4736], ["Ga", 0.5, 0.0, 0.4736], ["Ga", 0.6667, 0.3333, 0.4736], ["Ga", 0.8333, 0.6667, 0.4736], ["Ga", 0.8333, 0.1667, 0.4736], ["N", 0.1667, 0.6667, 0.4603], ["N", 0.3333, 1.0, 0.4603], ["N", 0.1667, 0.1667, 0.4603], ["N", 0.3333, 0.5, 0.4603], ["N", 0.5, 0.8333, 0.4603], ["N", 0.5, 0.3333, 0.4603], ["N", 0.6667, 0.6667, 0.4603], ["N", 0.8333, 1.0, 0.4603], ["N", 0.6667, 0.1667, 0.4603], ["N", 0.8333, 0.5, 0.4603], ["N", 0.0, 0.8333, 0.4603], ["N", 1.0, 0.3333, 0.4603], ["Ga", 0.1667, 0.6667, 0.4198], ["Ga", 0.3333, 1.0, 0.4198], ["Ga", 0.1667, 0.1667, 0.4198], ["Ga", 0.3333, 0.5, 0.4198], ["Ga", 0.5, 0.8333, 0.4198], ["Ga", 0.5, 0.3333, 0.4198], ["Ga", 0.6667, 0.6667, 0.4198], ["Ga", 0.8333, 1.0, 0.4198], ["Ga", 0.6667, 0.1667, 0.4198], ["Ga", 0.8333, 0.5, 0.4198], ["Ga", 0.0, 0.8333, 0.4198], ["Ga", 1.0, 0.3333, 0.4198], ["N", 0.0, 0.5, 0.4065], ["N", 0.1667, 0.8333, 0.4065], ["N", 0.0, 0.0, 0.4065], ["N", 0.1667, 0.3333, 0.4065], ["N", 0.3333, 0.6667, 0.4065], ["N", 0.3333, 0.1667, 0.4065], ["N", 0.5, 0.5, 0.4065], ["N", 0.6667, 0.8333, 0.4065], ["N", 0.5, 0.0, 0.4065], ["N", 0.6667, 0.3333, 0.4065], ["N", 0.8333, 0.6667, 0.4065], ["N", 0.8333, 0.1667, 0.4065], ["Ga", 0.0, 0.5, 0.366], ["Ga", 0.1667, 0.8333, 0.366], ["Ga", 0.0, 0.0, 0.366], ["Ga", 0.1667, 0.3333, 0.366], ["Ga", 0.3333, 0.6667, 0.366], ["Ga", 0.3333, 0.1667, 0.366], ["Ga", 0.5, 0.5, 0.366], ["Ga", 0.6667, 0.8333, 0.366], ["Ga", 0.5, 0.0, 0.366], ["Ga", 0.6667, 0.3333, 0.366], ["Ga", 0.8333, 0.6667, 0.366], ["Ga", 0.8333, 0.1667, 0.366], ["N", 0.1667, 0.6667, 0.3527], ["N", 0.3333, 1.0, 0.3527], ["N", 0.1667, 0.1667, 0.3527], ["N", 0.3333, 0.5, 0.3527], ["N", 0.5, 0.8333, 0.3527], ["N", 0.5, 0.3333, 0.3527], ["N", 0.6667, 0.6667, 0.3527], ["N", 0.8333, 1.0, 0.3527], ["N", 0.6667, 0.1667, 0.3527], ["N", 0.8333, 0.5, 0.3527], ["N", 0.0, 0.8333, 0.3527], ["N", 1.0, 0.3333, 0.3527], ["H", 0.3333, 1.0, 0.3316], ["H", 0.1667, 0.1667, 0.3316], ["H", 0.3333, 0.5, 0.3316], ["H", 0.5, 0.8333, 0.3316], ["H", 0.6667, 0.6667, 0.3316], ["H", 0.6667, 0.1667, 0.3316], ["H", 0.8333, 0.5, 0.3316], ["H", 0.0, 0.8333, 0.3316], ["H", 1.0, 0.3333, 0.3316], ["Ga", 0.0012, 0.4993, 0.0005], ["Ga", 0.1655, 0.8331, 0.0004], ["Ga", 0.0059, 0.0052, 0.9988], ["Ga", 0.169, 0.3353, 0.0011], ["Ga", 0.3333, 0.6667, 0.0023], ["Ga", 0.3412, 0.1719, 0.0012], ["Ga", 0.5027, 0.5071, 0.9998], ["Ga", 0.6719, 0.8364, 0.0025], ["Ga", 0.4968, 0.994, 0.9994], ["Ga", 0.6699, 0.332, 0.9994], ["Ga", 0.837, 0.6673, 0.0004], ["Ga", 0.8345, 0.1664, 0.0012], ["N", 0.1642, 0.6671, 0.0141], ["N", 0.3322, 0.0005, 0.0129], ["N", 0.1726, 0.1699, 0.0137], ["N", 0.3365, 0.5012, 0.0142], ["N", 0.5021, 0.8328, 0.0142], ["N", 0.507, 0.3409, 0.0123], ["N", 0.6703, 0.6657, 0.0135], ["N", 0.8409, 0.0042, 0.0138], ["N", 0.6627, 0.1617, 0.0131], ["N", 0.8347, 0.4987, 0.0134], ["N", 0.0017, 0.8368, 0.0128], ["N", 0.0031, 0.336, 0.0138], ["Ga", 0.1657, 0.6664, 0.0543], ["Ga", 0.3333, 1.0, 0.0537], ["Ga", 0.167, 0.1668, 0.0538], ["Ga", 0.334, 0.5, 0.0543], ["Ga", 0.5004, 0.8338, 0.0542], ["Ga", 0.5015, 0.3349, 0.0535], ["Ga", 0.6672, 0.666, 0.054], ["Ga", 0.8353, 0.001, 0.0539], ["Ga", 0.6659, 0.1657, 0.0535], ["Ga", 0.8334, 0.4996, 0.0537], ["Ga", 0.0005, 0.8344, 0.0535], ["Ga", 0.0007, 0.3341, 0.054], ["N", 0.0, 0.5, 0.0671], ["N", 0.1667, 0.8333, 0.0671], ["N", 0.0, 0.0, 0.0671], ["N", 0.1667, 0.3333, 0.0671], ["N", 0.3333, 0.6667, 0.0671], ["N", 0.3333, 0.1667, 0.0671], ["N", 0.5, 0.5, 0.0671], ["N", 0.6667, 0.8333, 0.0671], ["N", 0.5, 0.0, 0.0671], ["N", 0.6667, 0.3333, 0.0671], ["N", 0.8333, 0.6667, 0.0671], ["N", 0.8333, 0.1667, 0.0671], ["Ga", 0.0, 0.5, 0.1076], ["Ga", 0.1667, 0.8333, 0.1076], ["Ga", 0.0, 0.0, 0.1076], ["Ga", 0.1667, 0.3333, 0.1076], ["Ga", 0.3333, 0.6667, 0.1076], ["Ga", 0.3333, 0.1667, 0.1076], ["Ga", 0.5, 0.5, 0.1076], ["Ga", 0.6667, 0.8333, 0.1076], ["Ga", 0.5, 0.0, 0.1076], ["Ga", 0.6667, 0.3333, 0.1076], ["Ga", 0.8333, 0.6667, 0.1076], ["Ga", 0.8333, 0.1667, 0.1076], ["N", 0.1667, 0.6667, 0.1208], ["N", 0.3333, 1.0, 0.1208], ["N", 0.1667, 0.1667, 0.1208], ["N", 0.3333, 0.5, 0.1208], ["N", 0.5, 0.8333, 0.1208], ["N", 0.5, 0.3333, 0.1208], ["N", 0.6667, 0.6667, 0.1208], ["N", 0.8333, 1.0, 0.1208], ["N", 0.6667, 0.1667, 0.1208], ["N", 0.8333, 0.5, 0.1208], ["N", 0.0, 0.8333, 0.1208], ["N", 1.0, 0.3333, 0.1208], ["Ga", 0.1667, 0.6667, 0.1614], ["Ga", 0.3333, 1.0, 0.1614], ["Ga", 0.1667, 0.1667, 0.1614], ["Ga", 0.3333, 0.5, 0.1614], ["Ga", 0.5, 0.8333, 0.1614], ["Ga", 0.5, 0.3333, 0.1614], ["Ga", 0.6667, 0.6667, 0.1614], ["Ga", 0.8333, 1.0, 0.1614], ["Ga", 0.6667, 0.1667, 0.1614], ["Ga", 0.8333, 0.5, 0.1614], ["Ga", 0.0, 0.8333, 0.1614], ["Ga", 1.0, 0.3333, 0.1614], ["N", 0.0, 0.5, 0.1746], ["N", 0.1667, 0.8333, 0.1746], ["N", 0.0, 0.0, 0.1746], ["N", 0.1667, 0.3333, 0.1746], ["N", 0.3333, 0.6667, 0.1746], ["N", 0.3333, 0.1667, 0.1746], ["N", 0.5, 0.5, 0.1746], ["N", 0.6667, 0.8333, 0.1746], ["N", 0.5, 0.0, 0.1746], ["N", 0.6667, 0.3333, 0.1746], ["N", 0.8333, 0.6667, 0.1746], ["N", 0.8333, 0.1667, 0.1746], ["Ga", 0.0, 0.5, 0.2152], ["Ga", 0.1667, 0.8333, 0.2152], ["Ga", 0.0, 0.0, 0.2152], ["Ga", 0.1667, 0.3333, 0.2152], ["Ga", 0.3333, 0.6667, 0.2152], ["Ga", 0.3333, 0.1667, 0.2152], ["Ga", 0.5, 0.5, 0.2152], ["Ga", 0.6667, 0.8333, 0.2152], ["Ga", 0.5, 0.0, 0.2152], ["Ga", 0.6667, 0.3333, 0.2152], ["Ga", 0.8333, 0.6667, 0.2152], ["Ga", 0.8333, 0.1667, 0.2152], ["N", 0.1667, 0.6667, 0.2284], ["N", 0.3333, 1.0, 0.2284], ["N", 0.1667, 0.1667, 0.2284], ["N", 0.3333, 0.5, 0.2284], ["N", 0.5, 0.8333, 0.2284], ["N", 0.5, 0.3333, 0.2284], ["N", 0.6667, 0.6667, 0.2284], ["N", 0.8333, 1.0, 0.2284], ["N", 0.6667, 0.1667, 0.2284], ["N", 0.8333, 0.5, 0.2284], ["N", 0.0, 0.8333, 0.2284], ["N", 1.0, 0.3333, 0.2284], ["H", 0.3333, 1.0, 0.2496], ["H", 0.1667, 0.1667, 0.2496], ["H", 0.3333, 0.5, 0.2496], ["H", 0.5, 0.8333, 0.2496], ["H", 0.6667, 0.6667, 0.2496], ["H", 0.6667, 0.1667, 0.2496], ["H", 0.8333, 0.5, 0.2496], ["H", 0.0, 0.8333, 0.2496], ["H", 1.0, 0.3333, 0.2496], ["O", 0.777, 0.1926, 0.7315], ["N", 0.2548, 0.6824, 0.7125], ["Ge", 0.4654, 0.2814, 0.7789], ["Ge", 0.3525, 0.0917, 0.8266], ["N", 0.9855, 0.8974, 0.7181], ["O", 0.3193, 0.4446, 0.8365], ["Ge", 0.4802, 0.6415, 0.6357], ["O", 0.9098, 0.1912, 0.8643], ["N", 0.1705, 0.0168, 0.8168], ["O", 0.8525, 0.191, 0.964], ["O", 0.2988, 0.5193, 0.9114], ["O", 0.605, 0.4453, 0.6659], ["Ge", 0.606, 0.1161, 0.7955], ["Ge", 0.9879, 0.6556, 0.9456], ["O", 0.0276, 0.3158, 0.8153], ["O", 0.5267, 0.7766, 0.922], ["O", 0.3725, 0.6865, 0.6188], ["O", 0.2986, 0.8138, 0.7646], ["Ge", 0.6706, 0.0167, 0.7405], ["O", 0.5787, 0.2576, 0.7144], ["Ge", 0.3241, 0.8045, 0.9471], ["Ge", 0.7487, 0.2837, 0.7054], ["O", 0.0293, 0.105, 0.7606], ["O", 0.7369, 0.8541, 0.8654], ["Ge", 0.769, 0.8352, 0.8301], ["O", 0.4799, 0.1317, 0.9154], ["Ge", 0.6368, 0.4713, 0.8833], ["O", 0.9335, 0.4045, 0.6445], ["O", 0.8137, 0.6572, 0.6187], ["O", 0.8237, 0.2845, 0.9121], ["Ge", 0.0635, 0.5643, 0.7234], ["O", 0.7731, 0.9443, 0.7314], ["Ge", 0.2065, 0.3989, 0.8076], ["Ge", 0.1574, 0.7272, 0.6482], ["O", 0.0116, 0.6559, 0.9106], ["O", 0.3263, 0.2593, 0.7036], ["O", 0.9849, 0.885, 0.8924], ["O", 0.9311, 0.9624, 0.6217], ["O", 0.1677, 0.3243, 0.658], ["Ge", 0.4406, 0.2546, 0.9274], ["O", 0.1373, 0.4376, 0.6093], ["O", 0.4472, 0.0147, 0.8128], ["Ge", 0.7658, 0.2588, 0.639], ["O", 0.6038, 0.2442, 0.7743], ["O", 0.622, 0.0589, 0.8795], ["O", 0.6464, 0.7856, 0.6218], ["O", 0.7358, 0.1903, 0.8212], ["Ge", 0.9563, 0.0379, 0.7282], ["Ge", 0.4111, 0.1592, 0.6998], ["O", 0.0736, 0.5089, 0.757], ["N", 0.1891, 0.34, 0.9618], ["O", 0.5143, 0.9327, 0.7221], ["O", 0.7092, 0.8437, 0.9661], ["O", 0.8779, 0.7672, 0.8245], ["O", 0.4939, 0.5536, 0.9592], ["O", 0.8297, 0.0236, 0.9118], ["O", 0.3184, 0.1346, 0.7641], ["O", 0.7156, 0.2003, 0.6732], ["Ge", 0.3855, 0.6938, 0.8985], ["O", 0.5155, 0.447, 0.766], ["O", 0.2365, 0.2796, 0.7902], ["O", 0.0839, 0.6815, 0.6149], ["O", 0.4872, 0.4934, 0.6205], ["Ge", 0.8203, 0.3095, 0.9475], ["O", 0.4918, 0.648, 0.7339], ["O", 0.2711, 0.2197, 0.9159], ["O", 0.0414, 0.8796, 0.7764], ["O", 0.0887, 0.7733, 0.8528], ["Ge", 0.7947, 0.1371, 0.8919], ["Ge", 0.2703, 0.0416, 0.6414], ["O", 0.4139, 0.7036, 0.8637], ["O", 0.7384, 0.7236, 0.9172], ["O", 0.7897, 0.1421, 0.6189], ["Ge", 0.1782, 0.6497, 0.7798], ["O", 0.9695, 0.4893, 0.9592], ["O", 0.5298, 0.535, 0.8726], ["O", 0.0771, 0.684, 0.8027], ["O", 0.5959, 0.7051, 0.8212], ["N", 0.6493, 0.3041, 0.6208], ["N", 0.4815, 0.626, 0.6741], ["O", 0.7704, 0.6966, 0.7611], ["O", 0.1894, 0.5941, 0.6604], ["O", 0.6235, 0.3188, 0.8696], ["O", 0.4358, 0.1659, 0.6627], ["O", 0.1525, 0.0298, 0.6679], ["O", 0.2631, 0.5725, 0.7969], ["Ge", 0.1556, 0.0897, 0.7812], ["O", 0.8582, 0.6686, 0.9625], ["Ge", 0.9768, 0.7289, 0.8803], ["Ge", 0.5216, 0.3315, 0.6385], ["O", 0.8048, 0.5961, 0.8743], ["Ge", 0.4687, 0.5975, 0.8457], ["Ge", 0.3691, 0.6073, 0.7059], ["O", 0.0178, 0.1673, 0.7028], ["Ge", 0.1025, 0.4287, 0.6446], ["N", 0.2913, 0.9769, 0.7111], ["Ge", 0.8801, 0.1713, 0.8282], ["Ge", 0.1155, 0.9019, 0.6943], ["Ge", 0.6082, 0.5895, 0.7442], ["Ge", 0.3343, 0.8553, 0.729], ["O", 0.447, 0.9569, 0.9627], ["O", 0.3034, 0.7864, 0.911], ["O", 0.0579, 0.0307, 0.9615], ["O", 0.6768, 0.5698, 0.7131], ["Ge", 0.1866, 0.1867, 0.9481], ["O", 0.8502, 0.0063, 0.8169], ["O", 0.4509, 0.2682, 0.8158], ["O", 0.0335, 0.7014, 0.7334], ["O", 0.1773, 0.9792, 0.6094], ["O", 0.2307, 0.4362, 0.7111], ["O", 0.7811, 0.7601, 0.6687], ["Ge", 0.0565, 0.8216, 0.8167], ["Ge", 0.943, 0.7802, 0.7476], ["Ge", 0.8132, 0.799, 0.6334], ["O", 0.6779, 0.3174, 0.9613], ["O", 0.359, 0.2058, 0.9621], ["Ge", 0.8248, 0.8769, 0.8963], ["O", 0.3042, 0.8987, 0.6462], ["N", 0.3021, 0.6489, 0.9641], ["Ge", 0.3067, 0.5075, 0.9472], ["O", 0.3548, 0.2157, 0.6216], ["O", 0.574, 0.4225, 0.9184], ["O", 0.9117, 0.4434, 0.7052], ["O", 0.6421, 0.0043, 0.7761], ["O", 0.3666, 0.0715, 0.8625], ["Ge", 0.6361, 0.6035, 0.6804], ["Ge", 0.1884, 0.284, 0.6927], ["Ge", 0.5246, 0.1437, 0.8798], ["O", 0.059, 0.7442, 0.6756], ["O", 0.1546, 0.791, 0.9604], ["Ge", 0.6214, 0.7188, 0.9416]]}, "structure_after_r2scan": {"lattice_angstrom": [[9.567, 5.524, 0.0], [-9.567, 5.524, 0.0], [0.0, 0.0, 48.28]], "sites_fractional": [["Ga", 0.0155, 0.5076, 0.5833], ["Ga", 0.1552, 0.8246, 0.5846], ["Ga", 0.9984, 0.9882, 0.5855], ["Ga", 0.1597, 0.3381, 0.5794], ["Ga", 0.3331, 0.6642, 0.5807], ["Ga", 0.3222, 0.157, 0.5827], ["Ga", 0.4954, 0.4964, 0.581], ["Ga", 0.6659, 0.8291, 0.5811], ["Ga", 0.4997, 0.9982, 0.5743], ["Ga", 0.6649, 0.3281, 0.582], ["Ga", 0.8299, 0.6588, 0.5808], ["Ga", 0.8297, 0.1604, 0.5811], ["N", 0.1733, 0.6693, 0.5668], ["N", 0.3319, 0.9956, 0.568], ["N", 0.1592, 0.166, 0.5703], ["N", 0.3323, 0.4985, 0.5668], ["N", 0.5027, 0.8321, 0.5675], ["N", 0.4963, 0.3284, 0.5691], ["N", 0.6624, 0.6617, 0.5675], ["N", 0.8323, 0.995, 0.5687], ["N", 0.6659, 0.1647, 0.5668], ["N", 0.8366, 0.4942, 0.5696], ["N", 0.9945, 0.8262, 0.5677], ["N", 0.9892, 0.329, 0.5666], ["Ga", 0.1671, 0.6672, 0.5274], ["Ga", 0.3311, 0.999, 0.5273], ["Ga", 0.1645, 0.166, 0.5286], ["Ga", 0.3336, 0.5, 0.527], ["Ga", 0.5006, 0.8317, 0.5267], ["Ga", 0.4996, 0.3329, 0.5283], ["Ga", 0.6664, 0.666, 0.5275], ["Ga", 0.834, 0.9994, 0.5283], ["Ga", 0.6685, 0.1682, 0.5266], ["Ga", 0.8349, 0.4994, 0.5285], ["Ga", 0.9995, 0.8329, 0.528], ["Ga", 0.998, 0.3333, 0.5271], ["N", 0.0, 0.5, 0.5141], ["N", 0.1667, 0.8333, 0.5141], ["N", 0.0, 0.0, 0.5141], ["N", 0.1667, 0.3333, 0.5141], ["N", 0.3333, 0.6667, 0.5141], ["N", 0.3333, 0.1667, 0.5141], ["N", 0.5, 0.5, 0.5141], ["N", 0.6667, 0.8333, 0.5141], ["N", 0.5, 0.0, 0.5141], ["N", 0.6667, 0.3333, 0.5141], ["N", 0.8333, 0.6667, 0.5141], ["N", 0.8333, 0.1667, 0.5141], ["Ga", 0.0, 0.5, 0.4736], ["Ga", 0.1667, 0.8333, 0.4736], ["Ga", 0.0, 0.0, 0.4736], ["Ga", 0.1667, 0.3333, 0.4736], ["Ga", 0.3333, 0.6667, 0.4736], ["Ga", 0.3333, 0.1667, 0.4736], ["Ga", 0.5, 0.5, 0.4736], ["Ga", 0.6667, 0.8333, 0.4736], ["Ga", 0.5, 0.0, 0.4736], ["Ga", 0.6667, 0.3333, 0.4736], ["Ga", 0.8333, 0.6667, 0.4736], ["Ga", 0.8333, 0.1667, 0.4736], ["N", 0.1667, 0.6667, 0.4603], ["N", 0.3333, 1.0, 0.4603], ["N", 0.1667, 0.1667, 0.4603], ["N", 0.3333, 0.5, 0.4603], ["N", 0.5, 0.8333, 0.4603], ["N", 0.5, 0.3333, 0.4603], ["N", 0.6667, 0.6667, 0.4603], ["N", 0.8333, 1.0, 0.4603], ["N", 0.6667, 0.1667, 0.4603], ["N", 0.8333, 0.5, 0.4603], ["N", 0.0, 0.8333, 0.4603], ["N", 1.0, 0.3333, 0.4603], ["Ga", 0.1667, 0.6667, 0.4198], ["Ga", 0.3333, 1.0, 0.4198], ["Ga", 0.1667, 0.1667, 0.4198], ["Ga", 0.3333, 0.5, 0.4198], ["Ga", 0.5, 0.8333, 0.4198], ["Ga", 0.5, 0.3333, 0.4198], ["Ga", 0.6667, 0.6667, 0.4198], ["Ga", 0.8333, 1.0, 0.4198], ["Ga", 0.6667, 0.1667, 0.4198], ["Ga", 0.8333, 0.5, 0.4198], ["Ga", 0.0, 0.8333, 0.4198], ["Ga", 1.0, 0.3333, 0.4198], ["N", 0.0, 0.5, 0.4065], ["N", 0.1667, 0.8333, 0.4065], ["N", 0.0, 0.0, 0.4065], ["N", 0.1667, 0.3333, 0.4065], ["N", 0.3333, 0.6667, 0.4065], ["N", 0.3333, 0.1667, 0.4065], ["N", 0.5, 0.5, 0.4065], ["N", 0.6667, 0.8333, 0.4065], ["N", 0.5, 0.0, 0.4065], ["N", 0.6667, 0.3333, 0.4065], ["N", 0.8333, 0.6667, 0.4065], ["N", 0.8333, 0.1667, 0.4065], ["Ga", 0.0, 0.5, 0.366], ["Ga", 0.1667, 0.8333, 0.366], ["Ga", 0.0, 0.0, 0.366], ["Ga", 0.1667, 0.3333, 0.366], ["Ga", 0.3333, 0.6667, 0.366], ["Ga", 0.3333, 0.1667, 0.366], ["Ga", 0.5, 0.5, 0.366], ["Ga", 0.6667, 0.8333, 0.366], ["Ga", 0.5, 0.0, 0.366], ["Ga", 0.6667, 0.3333, 0.366], ["Ga", 0.8333, 0.6667, 0.366], ["Ga", 0.8333, 0.1667, 0.366], ["N", 0.1667, 0.6667, 0.3527], ["N", 0.3333, 1.0, 0.3527], ["N", 0.1667, 0.1667, 0.3527], ["N", 0.3333, 0.5, 0.3527], ["N", 0.5, 0.8333, 0.3527], ["N", 0.5, 0.3333, 0.3527], ["N", 0.6667, 0.6667, 0.3527], ["N", 0.8333, 1.0, 0.3527], ["N", 0.6667, 0.1667, 0.3527], ["N", 0.8333, 0.5, 0.3527], ["N", 0.0, 0.8333, 0.3527], ["N", 1.0, 0.3333, 0.3527], ["H", 0.3333, 1.0, 0.3316], ["H", 0.1667, 0.1667, 0.3316], ["H", 0.3333, 0.5, 0.3316], ["H", 0.5, 0.8333, 0.3316], ["H", 0.6667, 0.6667, 0.3316], ["H", 0.6667, 0.1667, 0.3316], ["H", 0.8333, 0.5, 0.3316], ["H", 0.0, 0.8333, 0.3316], ["H", 1.0, 0.3333, 0.3316], ["Ga", 0.0007, 0.5014, 0.0002], ["Ga", 0.1656, 0.8354, 0.0003], ["Ga", 0.0052, 0.0068, 0.9985], ["Ga", 0.1685, 0.3376, 0.0007], ["Ga", 0.3329, 0.6691, 0.0018], ["Ga", 0.3405, 0.1738, 0.0007], ["Ga", 0.5024, 0.5096, 0.9993], ["Ga", 0.6717, 0.8385, 0.002], ["Ga", 0.4971, 0.9968, 0.9991], ["Ga", 0.6694, 0.3343, 0.9991], ["Ga", 0.8367, 0.6692, 0.0001], ["Ga", 0.8344, 0.1687, 0.0007], ["N", 0.1638, 0.6691, 0.0139], ["N", 0.3322, 0.0028, 0.0128], ["N", 0.1721, 0.1719, 0.0134], ["N", 0.3364, 0.5034, 0.0139], ["N", 0.502, 0.835, 0.014], ["N", 0.5064, 0.3427, 0.012], ["N", 0.6701, 0.6679, 0.0133], ["N", 0.8406, 0.0063, 0.0135], ["N", 0.6628, 0.1642, 0.0129], ["N", 0.8347, 0.5007, 0.0133], ["N", 0.0019, 0.8389, 0.0127], ["N", 0.0028, 0.3383, 0.0136], ["Ga", 0.1656, 0.6666, 0.0542], ["Ga", 0.3332, 0.0002, 0.0536], ["Ga", 0.167, 0.167, 0.0537], ["Ga", 0.3339, 0.5001, 0.0541], ["Ga", 0.5004, 0.8341, 0.0541], ["Ga", 0.5015, 0.3353, 0.0533], ["Ga", 0.667, 0.6661, 0.0538], ["Ga", 0.8353, 0.0014, 0.0538], ["Ga", 0.6657, 0.1659, 0.0534], ["Ga", 0.8335, 0.4999, 0.0536], ["Ga", 0.0004, 0.8346, 0.0534], ["Ga", 0.0006, 0.3344, 0.0539], ["N", 0.0, 0.5, 0.0671], ["N", 0.1667, 0.8333, 0.0671], ["N", 0.0, 0.0, 0.0671], ["N", 0.1667, 0.3333, 0.0671], ["N", 0.3333, 0.6667, 0.0671], ["N", 0.3333, 0.1667, 0.0671], ["N", 0.5, 0.5, 0.0671], ["N", 0.6667, 0.8333, 0.0671], ["N", 0.5, 0.0, 0.0671], ["N", 0.6667, 0.3333, 0.0671], ["N", 0.8333, 0.6667, 0.0671], ["N", 0.8333, 0.1667, 0.0671], ["Ga", 0.0, 0.5, 0.1076], ["Ga", 0.1667, 0.8333, 0.1076], ["Ga", 0.0, 0.0, 0.1076], ["Ga", 0.1667, 0.3333, 0.1076], ["Ga", 0.3333, 0.6667, 0.1076], ["Ga", 0.3333, 0.1667, 0.1076], ["Ga", 0.5, 0.5, 0.1076], ["Ga", 0.6667, 0.8333, 0.1076], ["Ga", 0.5, 0.0, 0.1076], ["Ga", 0.6667, 0.3333, 0.1076], ["Ga", 0.8333, 0.6667, 0.1076], ["Ga", 0.8333, 0.1667, 0.1076], ["N", 0.1667, 0.6667, 0.1208], ["N", 0.3333, 1.0, 0.1208], ["N", 0.1667, 0.1667, 0.1208], ["N", 0.3333, 0.5, 0.1208], ["N", 0.5, 0.8333, 0.1208], ["N", 0.5, 0.3333, 0.1208], ["N", 0.6667, 0.6667, 0.1208], ["N", 0.8333, 1.0, 0.1208], ["N", 0.6667, 0.1667, 0.1208], ["N", 0.8333, 0.5, 0.1208], ["N", 0.0, 0.8333, 0.1208], ["N", 1.0, 0.3333, 0.1208], ["Ga", 0.1667, 0.6667, 0.1614], ["Ga", 0.3333, 1.0, 0.1614], ["Ga", 0.1667, 0.1667, 0.1614], ["Ga", 0.3333, 0.5, 0.1614], ["Ga", 0.5, 0.8333, 0.1614], ["Ga", 0.5, 0.3333, 0.1614], ["Ga", 0.6667, 0.6667, 0.1614], ["Ga", 0.8333, 1.0, 0.1614], ["Ga", 0.6667, 0.1667, 0.1614], ["Ga", 0.8333, 0.5, 0.1614], ["Ga", 0.0, 0.8333, 0.1614], ["Ga", 1.0, 0.3333, 0.1614], ["N", 0.0, 0.5, 0.1746], ["N", 0.1667, 0.8333, 0.1746], ["N", 0.0, 0.0, 0.1746], ["N", 0.1667, 0.3333, 0.1746], ["N", 0.3333, 0.6667, 0.1746], ["N", 0.3333, 0.1667, 0.1746], ["N", 0.5, 0.5, 0.1746], ["N", 0.6667, 0.8333, 0.1746], ["N", 0.5, 0.0, 0.1746], ["N", 0.6667, 0.3333, 0.1746], ["N", 0.8333, 0.6667, 0.1746], ["N", 0.8333, 0.1667, 0.1746], ["Ga", 0.0, 0.5, 0.2152], ["Ga", 0.1667, 0.8333, 0.2152], ["Ga", 0.0, 0.0, 0.2152], ["Ga", 0.1667, 0.3333, 0.2152], ["Ga", 0.3333, 0.6667, 0.2152], ["Ga", 0.3333, 0.1667, 0.2152], ["Ga", 0.5, 0.5, 0.2152], ["Ga", 0.6667, 0.8333, 0.2152], ["Ga", 0.5, 0.0, 0.2152], ["Ga", 0.6667, 0.3333, 0.2152], ["Ga", 0.8333, 0.6667, 0.2152], ["Ga", 0.8333, 0.1667, 0.2152], ["N", 0.1667, 0.6667, 0.2284], ["N", 0.3333, 1.0, 0.2284], ["N", 0.1667, 0.1667, 0.2284], ["N", 0.3333, 0.5, 0.2284], ["N", 0.5, 0.8333, 0.2284], ["N", 0.5, 0.3333, 0.2284], ["N", 0.6667, 0.6667, 0.2284], ["N", 0.8333, 1.0, 0.2284], ["N", 0.6667, 0.1667, 0.2284], ["N", 0.8333, 0.5, 0.2284], ["N", 0.0, 0.8333, 0.2284], ["N", 1.0, 0.3333, 0.2284], ["H", 0.3333, 1.0, 0.2496], ["H", 0.1667, 0.1667, 0.2496], ["H", 0.3333, 0.5, 0.2496], ["H", 0.5, 0.8333, 0.2496], ["H", 0.6667, 0.6667, 0.2496], ["H", 0.6667, 0.1667, 0.2496], ["H", 0.8333, 0.5, 0.2496], ["H", 0.0, 0.8333, 0.2496], ["H", 1.0, 0.3333, 0.2496], ["O", 0.769, 0.1851, 0.7314], ["N", 0.244, 0.6752, 0.7123], ["Ge", 0.4572, 0.2764, 0.7785], ["Ge", 0.3451, 0.0872, 0.8264], ["N", 0.9727, 0.8897, 0.7171], ["O", 0.3196, 0.447, 0.8354], ["Ge", 0.47, 0.6433, 0.6349], ["O", 0.9056, 0.1955, 0.8641], ["N", 0.1651, 0.0111, 0.8155], ["O", 0.8512, 0.1949, 0.9636], ["O", 0.2974, 0.5239, 0.9109], ["O", 0.5922, 0.436, 0.6647], ["Ge", 0.5988, 0.113, 0.7954], ["Ge", 0.9883, 0.6608, 0.9453], ["O", 0.0231, 0.3195, 0.8154], ["O", 0.5278, 0.7804, 0.9208], ["O", 0.3672, 0.6961, 0.6182], ["O", 0.2873, 0.8079, 0.7646], ["Ge", 0.6606, 0.0098, 0.7406], ["O", 0.5699, 0.2503, 0.7141], ["Ge", 0.3244, 0.8101, 0.9467], ["Ge", 0.7401, 0.2763, 0.7054], ["O", 0.025, 0.1032, 0.7592], ["O", 0.7343, 0.8592, 0.8651], ["Ge", 0.7656, 0.8395, 0.8298], ["O", 0.4722, 0.1327, 0.9152], ["Ge", 0.6322, 0.4741, 0.8827], ["O", 0.9311, 0.399, 0.6449], ["O", 0.8047, 0.6515, 0.6181], ["O", 0.8225, 0.2903, 0.9118], ["Ge", 0.0535, 0.5585, 0.7233], ["O", 0.7633, 0.9381, 0.7312], ["Ge", 0.2011, 0.3967, 0.8073], ["Ge", 0.1493, 0.7184, 0.6475], ["O", 0.0121, 0.6615, 0.9104], ["O", 0.3203, 0.2536, 0.7021], ["O", 0.982, 0.8878, 0.8912], ["O", 0.9248, 0.954, 0.6214], ["O", 0.1612, 0.3144, 0.6572], ["Ge", 0.4349, 0.2573, 0.9269], ["O", 0.1354, 0.4355, 0.6093], ["O", 0.4413, 0.011, 0.813], ["Ge", 0.7664, 0.2506, 0.6392], ["O", 0.5944, 0.2382, 0.7736], ["O", 0.6182, 0.0622, 0.8799], ["O", 0.6408, 0.7859, 0.6214], ["O", 0.7316, 0.1924, 0.8203], ["Ge", 0.9461, 0.0317, 0.7273], ["Ge", 0.4007, 0.1491, 0.7005], ["O", 0.0603, 0.5041, 0.7571], ["N", 0.1875, 0.3445, 0.9613], ["O", 0.5044, 0.928, 0.7221], ["O", 0.7047, 0.8476, 0.9655], ["O", 0.8705, 0.7674, 0.824], ["O", 0.4927, 0.5572, 0.9587], ["O", 0.8297, 0.0292, 0.9114], ["O", 0.3101, 0.1326, 0.7629], ["O", 0.7097, 0.1928, 0.6732], ["Ge", 0.3846, 0.6984, 0.8979], ["O", 0.5059, 0.4415, 0.7656], ["O", 0.2254, 0.2729, 0.7905], ["O", 0.0753, 0.6744, 0.6141], ["O", 0.4721, 0.4983, 0.6195], ["Ge", 0.8195, 0.3142, 0.9473], ["O", 0.4814, 0.6415, 0.733], ["O", 0.2649, 0.2218, 0.9155], ["O", 0.0304, 0.8751, 0.7756], ["O", 0.0825, 0.7724, 0.852], ["Ge", 0.7917, 0.1413, 0.8918], ["Ge", 0.2584, 0.0308, 0.6411], ["O", 0.4078, 0.7059, 0.8629], ["O", 0.7384, 0.7276, 0.9167], ["O", 0.7961, 0.1398, 0.6186], ["Ge", 0.1675, 0.6442, 0.7797], ["O", 0.9691, 0.4938, 0.9589], ["O", 0.5323, 0.545, 0.8716], ["O", 0.0632, 0.6774, 0.802], ["O", 0.5922, 0.7116, 0.8205], ["N", 0.6459, 0.29, 0.6208], ["N", 0.4687, 0.6198, 0.6733], ["O", 0.7601, 0.6884, 0.7599], ["O", 0.1864, 0.5891, 0.6598], ["O", 0.613, 0.3192, 0.869], ["O", 0.4282, 0.1493, 0.6635], ["O", 0.1427, 0.0219, 0.6676], ["O", 0.2565, 0.5687, 0.7959], ["Ge", 0.1475, 0.0849, 0.7805], ["O", 0.8583, 0.6736, 0.9622], ["Ge", 0.9732, 0.7305, 0.8798], ["Ge", 0.5174, 0.3054, 0.6404], ["O", 0.8032, 0.5926, 0.8744], ["Ge", 0.4654, 0.602, 0.8448], ["Ge", 0.358, 0.6008, 0.7051], ["O", 0.0082, 0.1587, 0.7015], ["Ge", 0.0996, 0.4226, 0.6445], ["N", 0.2797, 0.9668, 0.7105], ["Ge", 0.8755, 0.1743, 0.828], ["Ge", 0.1036, 0.8919, 0.6939], ["Ge", 0.5971, 0.5826, 0.7433], ["Ge", 0.3236, 0.8477, 0.7289], ["O", 0.4485, 0.9621, 0.9624], ["O", 0.3045, 0.7928, 0.9107], ["O", 0.0523, 0.0337, 0.961], ["O", 0.6592, 0.5556, 0.7121], ["Ge", 0.182, 0.1898, 0.9479], ["O", 0.8482, 0.0104, 0.8164], ["O", 0.4426, 0.263, 0.8152], ["O", 0.0245, 0.6983, 0.7318], ["O", 0.1695, 0.9738, 0.6089], ["O", 0.22, 0.4285, 0.7099], ["O", 0.7671, 0.7474, 0.6683], ["Ge", 0.0479, 0.818, 0.816], ["Ge", 0.933, 0.7744, 0.7469], ["Ge", 0.8033, 0.792, 0.6333], ["O", 0.6774, 0.3229, 0.961], ["O", 0.3544, 0.2088, 0.9618], ["Ge", 0.8231, 0.8816, 0.8959], ["O", 0.2948, 0.8902, 0.6451], ["N", 0.3027, 0.6542, 0.9635], ["Ge", 0.3059, 0.5119, 0.9467], ["O", 0.3538, 0.2079, 0.6219], ["O", 0.5662, 0.4255, 0.9177], ["O", 0.9017, 0.4374, 0.7051], ["O", 0.6322, 0.9989, 0.7761], ["O", 0.3601, 0.0685, 0.8624], ["Ge", 0.6195, 0.5923, 0.6796], ["Ge", 0.1799, 0.2758, 0.6921], ["Ge", 0.5181, 0.1444, 0.8796], ["O", 0.0491, 0.737, 0.6744], ["O", 0.1551, 0.7964, 0.9602], ["Ge", 0.6203, 0.7221, 0.941]]}, "definitions": "The barrier for holes is the channel's valence edge less the insulator's, and that for electrons is the insulator's conduction edge less the channel's. By our own rule, the glass's valence edge passes over one filled level for every 20 anions, which in oxides usually puts it 0.2 to 0.7 eV under the highest, and with nitrogen can put it further. Its conduction edge passes over up to as many empty levels that are spread over fewer than ten atoms.", "run_times": ["r²SCAN and HSE06 on the channel's crystal (4 atoms): 11 s on 16 vCPUs (Intel Xeon).", "melt, quench and vibrations of the glass with PET-MAD, 6 runs (116 atoms): 1,190 to 2,680 s each on 4 vCPUs (AMD EPYC, Intel Xeon).", "r²SCAN relaxation of the glass in the DFT code, 6 runs (116 atoms): 173 to 667 s each on 16 vCPUs (AMD EPYC).", "levels of the glass in the DFT code, once with HSE06 and twice with dielectric-dependent PBE0, 6 runs (116 atoms): 464 to 934 s each on 16 vCPUs (AMD EPYC).", "melt and quench of the insulator on the channel with PET-MAD, 10 runs (299 atoms): 878 to 6,453 s each on 16 vCPUs (AMD EPYC, Intel Xeon).", "r²SCAN relaxation of the stack in the DFT code, 10 runs (389 atoms): 375 to 1,985 s each on 16 vCPUs (AMD EPYC, Intel Xeon)."]}